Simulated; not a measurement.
{"formula": "MnV3S8", "space_group": "P6_3mc", "property": "lattice thermal conductivity", "of": {"temperature_K": 600}, "method": {"name": "the phonons' Boltzmann equation with three-phonon, four-phonon and isotope scattering but none by electrons or spins, and wave-like tunnelling between branches, on forces from r²SCAN", "program": "The DFT code, phono3py 4.13 and FourPhonon 1.3, with our own scripts for the force constants", "known_error": "In our test on six metals, against the lattice's part in published calculations that have the electrons' scattering, three came within 15% and three were about 2 to 4 times too high, and four carbides and nitrides that we checked for their high values were 4 to 9 times too high."}, "notes": ["The crystal is taken as perfectly ordered, and any mixing of its elements on one kind of site, as in a solid solution, would usually lower the conductivity, and greatly if their masses differ widely.", "The conductivity is a mean over directions, for the perfect lattice as it is at 0 K, whether or not that survives to this temperature.", "The force constants were fitted to the forces in 58 randomly displaced supercells, without the long-range forces of Born charges, which need a gap.", "The forces are those of the ferromagnetic state that was calculated, at 0 K. Heat that the spins carry is left out, and so is their scattering of phonons. That scattering would lower the lattice's part, above all where the spins are disordered.", "In r²SCAN the crystal has no gap, or one of under 0.1 eV. Heat that electrons carry, which is most of a good metal's, is left out, and so is their scattering of phonons. In our test, InAs, InSb and black phosphorus, whose calculated gaps are under 0.1 eV, came within 13% of their measured conductivities. Cu, TiC and θ-TaN came within 15% of the lattice's part in published calculations that have that scattering, but W was 4 times as high. Al was about 2 to 3.5 times as high as published even without it. TiN, HfN, TaC and NbC, which were checked for their high values, were 4 to 9 times as high as published lattice parts.", "The strongest bonds set the cubic forces' share, which says little of a loosely held atom.", "The carriers' medians are weighted by the heat that each mode carries, and that of the free path needn't be the product of the other two. These medians follow whichever modes still carry the heat, so more scattering can raise them.", "Branches are counted from the lowest at each wavevector.", "The phonons' mesh has 245 wavevectors, and a listed mode's share of the heat is that of all its equivalent wavevectors together. The modes nearest Γ also stand for the longer waves that the mesh misses, so their shares, and those of the lowest frequencies, depend on the mesh.", "Tunnelling between branches is in the conductivity, and is left out of the shares of the heat and of the medians.", "An element's sites are numbered in the order in which the structure lists them.", "The heat capacity and the diffusivity too are the vibrations' alone.", "The supercells' electrons are smeared by 0.2 eV, which weakens any anomaly that comes from the Fermi surface.", "Wavevectors q are in the reciprocal axes of the conventional cell.", "The remaining notes are on the crystal's structure and ground state.", "r²SCAN can give a metal moments that are too large, or that the real one lacks, and can choose the wrong order."], "caution": "Some of these results are doubtful; see the notes after them.", "values": {"conductivity_W_per_m_K": 2.0, "conductivity_by_axis_W_per_m_K": {"a": 2.0, "b": 2.0, "c": 2.0}, "isotopically_pure_conductivity_W_per_m_K": 2.0, "conductivity_in_100_nm_grains_W_per_m_K": 1.5, "conductivity_by_axis_within_one_100_nm_grain_W_per_m_K": {"a": 1.6, "b": 1.6, "c": 1.4}, "frequency_below_which_heat_is_carried_in_100_nm_grains_cm-1": {"50%": 54, "90%": 103}, "percent_of_heat_by_the_lowest_three_branches_in_100_nm_grains": 67, "lattice_thermal_diffusivity_mm2_per_s": 0.9, "isochoric_heat_capacity_MJ_per_m3_K": 2.21, "heat_carriers": {"median_free_path_nm": 25, "median_speed_km_per_s": 3.0, "median_lifetime_ps": 6.8, "percent_of_heat_capacity_that_carries_half_the_heat": 0.43}, "frequency_below_which_heat_is_carried_cm-1": {"50%": 50, "90%": 91}, "percent_of_heat_by_frequency_cm-1": {"0 to 40": 31, "40 to 60": 35, "60 to 80": 16, "80 to 100": 9, "100 to 120": 3, "120 to 140": 1, "over 140": 4}, "percent_of_heat_by_branch": {"1": 24, "2": 22, "3": 28, "4": 6, "5": 11, "6": 2, "7 to 72": 8}, "modes_that_carry_the_most_heat": [{"branch": 3, "at": "q = (1/7, 0, 1/5)", "equivalent_wavevectors": 12, "frequency_cm-1": 55, "speed_km_per_s": 5.1, "lifetime_ps": 7.0, "percent_of_heat": 8.1}, {"branch": 3, "at": "q = (0, 0, 1/5)", "equivalent_wavevectors": 2, "frequency_cm-1": 31, "speed_km_per_s": 5.0, "lifetime_ps": 46, "percent_of_heat": 7.9}, {"branch": 3, "at": "q = (1/7, 0, 0)", "equivalent_wavevectors": 6, "frequency_cm-1": 46, "speed_km_per_s": 5.4, "lifetime_ps": 9.4, "percent_of_heat": 7.5}, {"branch": 1, "at": "q = (1/7, 0, 1/5)", "equivalent_wavevectors": 12, "frequency_cm-1": 31, "speed_km_per_s": 3.0, "lifetime_ps": 17, "percent_of_heat": 6.4}, {"branch": 2, "at": "q = (1/7, 0, 1/5)", "equivalent_wavevectors": 12, "frequency_cm-1": 32, "speed_km_per_s": 3.0, "lifetime_ps": 11, "percent_of_heat": 4.4}, {"branch": 2, "at": "q = (1/7, 0, 0)", "equivalent_wavevectors": 6, "frequency_cm-1": 27, "speed_km_per_s": 3.1, "lifetime_ps": 16, "percent_of_heat": 4.3}, {"branch": 1, "at": "q = (1/7, 0, 0)", "equivalent_wavevectors": 6, "frequency_cm-1": 25, "speed_km_per_s": 3.1, "lifetime_ps": 16, "percent_of_heat": 4.1}, {"branch": 5, "at": "q = (1/7, 0, 2/5)", "equivalent_wavevectors": 12, "frequency_cm-1": 72, "speed_km_per_s": 4.3, "lifetime_ps": 5.3, "percent_of_heat": 3.4}], "heat_capacity_weighted_anharmonic_linewidth_percent_of_frequency": 4.7, "cubic_forces_at_classical_thermal_displacements_percent_of_harmonic": 26, "four_phonon_percent_of_heat_carrying_phonons_scattering": 10, "tunnelling_percent_of_conductivity": 15}, "structure": {"cell": {"a": 6.748, "c": 11.079}, "sites": [["Mn", "2b", "1/3", "2/3", 0], ["V", "6c", 0.1818, 0.8182, 0.2685], ["S", "2a", 0, 0, 0.1628], ["S", "2b", "1/3", "2/3", 0.403], ["S", "6c", 0.1694, 0.8306, 0.8732], ["S", "6c", 0.4897, 0.5103, 0.1307]], "relaxed_in": "r²SCAN", "starting_structure": "a calculated one from the Alexandria database"}, "ground_state": {"method": "r²SCAN", "program": "dft", "energy_above_hull_meV_per_atom": 70, "magnetic_order": "ferromagnetic"}, "notes_on_the_results": {"notes": ["The conductivity would be 10% higher without four-phonon scattering, and unchanged in the relaxation-time approximation.", "Our own correction for the longest sound waves, which phono3py's mesh samples poorly, gives 16% of the conductivity.", "The grains' walls are taken to scatter every phonon. The conductivity in grains includes 0.31 W/(m K) of tunnelling, which was calculated again with the walls' scattering added to the modes' widths. The values by axis within one grain include tunnelling.", "Tunnelling isn't calculated again for the mean values without four-phonon scattering and with one isotope of each element, but is held at 0.31 W/(m K).", "By the fitted force constants, the lowest optical mode at Γ is 65 cm⁻¹, moving the atoms mostly perpendicular to c, with 53% of its kinetic energy on S (24% on S3 and 12% on S4) and 45% on V; and the lowest mode of the waves that double the cell, at A, is 43 cm⁻¹, moving the atoms mostly perpendicular to c, with 54% of its kinetic energy on S (22% on S3 and 17% on S4) and 37% on V. A mode can be low because its atoms are heavy, so these shares needn't show which atom is held most loosely.", "At 600 K its phonons are strongly damped. Heat then also shifts their frequencies, which is left out, and can change the value by a third or more.", "A separate calculation of its harmonic spectrum, by frozen waves, found no imaginary mode at its own wavevectors.", "The remaining notes are on the crystal's structure and ground state.", "The ground state's bands, in r²SCAN, touch or overlap only slightly, and that functional can close a real gap."]}, "run_times": {"this_property": ["Drawing of randomly displaced supercells: 2 s on 4 vCPUs (Intel Xeon).", "r²SCAN single point, 62 runs (spin-polarised): from 39 s (72 atoms, 18 k-points) to 8.6 min (120 atoms, 18 k-points) on 16 vCPUs, summing to 3.9 h.", "phono3py and FourPhonon, phonon Boltzmann transport with three-phonon scattering and randomly sampled four-phonon processes, after a fit of force constants to given forces (24 atoms, 245 three-phonon q-points): 4.5 min on 16 vCPUs (AMD EPYC).", "Together these used 63 vCPU-hours."]}}